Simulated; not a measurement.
{"formula": "IrPtAg", "space_group": "P4/nmm", "property": "orbital make-up of the electronic states", "method": {"name": "r²SCAN, with Löwdin's projections of the states", "program": "our DFT code", "known_error": "In our tests on 61 crystals, our DFT code and VASP agreed within 0.05 eV on a centre and 1 point on a share nine times in ten, but another choice of orbitals often changes a share by 10 to 60% of itself, and typically moves a centre by 0.1 eV, or by 0.3 for an early metal's d and 0.7 for a metal's p."}, "notes": ["Our DFT code projects the states on free atoms' orbitals, made orthogonal by Löwdin's method, and our own script averages over energy, so counts and shares are approximate.", "A shell's centre is the mean energy of the middle 80% of its filled states, over all its element's atoms, and its marks are the means around their 10% and 90% points. Its count includes its share of the bonds, so a formally empty shell has one too.", "Energies are from the Fermi level, and states are counted down to −12 eV. A shell may have gaps between its marks, so its centre is a mean and needn't be a level. Weight in a distant band can pull a mark far out, and the centre too.", "Densities of states are of both spins, and are converged to about 5%, except beside narrow peaks and in dips. Those at the Fermi level are averaged over about 0.1 eV, so beside a steep edge they take in its tail.", "The rest of the states lies in shells that aren't named, such as most elements' outer s, or in no orbital, as between the atoms. Most metals' empty p shells aren't projected on, so their neighbours' counts and shares take in part of that weight.", "These states are calculated without spin–orbit coupling, which would split Ir 5d and Pt 5d."], "values": {"filled_shells": {"Ir 5d": {"electrons_per_atom": 7.8, "centre_eV": -3.88, "lower_mark_eV": -6.9, "upper_mark_eV": -0.8}, "Pt 5d": {"electrons_per_atom": 9.0, "centre_eV": -3.36, "lower_mark_eV": -6.1, "upper_mark_eV": -1.0}, "Ag 4d": {"electrons_per_atom": 9.9, "centre_eV": -4.59, "lower_mark_eV": -6.1, "upper_mark_eV": -2.9}}, "states_at_the_fermi_level_per_eV_per_atom": 0.61, "mean_states_per_eV_per_atom_in_ranges_from_the_fermi_level": {"−1.5 to 0 eV": 0.81, "−0.3 to 0 eV": 0.6, "0 to 0.3 eV": 0.63, "0 to 1.5 eV": 0.61}, "shares_at_the_fermi_level_percent": {"Ir 5d": 55, "Pt 5d": 30, "Ag 4d": 3, "the rest": 12}, "states_at_the_fermi_level_per_eV_per_atom_of_its_element": {"Ir 5d": 1.01, "Pt 5d": 0.55, "Ag 4d": 0.048}}, "structure": {"origin_choice": 2, "cell": {"a": 2.766, "c": 12.12}, "sites": [["Ir", "2c", 0.25, 0.25, 0.0743], ["Pt", "2c", 0.25, 0.25, 0.7653], ["Ag", "2c", 0.25, 0.25, 0.4105]], "relaxed_in": "r²SCAN", "starting_structure": "a calculated one from the Alexandria database"}, "ground_state": {"method": "r²SCAN", "program": "our DFT code", "energy_above_hull_meV_per_atom": 57, "magnetic_order": "none"}, "notes_on_the_results": {"notes": ["Within 1.5 eV of the Fermi level the density of states, per eV and atom and averaged over about 0.1 eV, is highest (1.13) at −0.95 eV. Within 1.5 eV of the Fermi level it is lowest (0.30) at +1.35 eV."]}, "run_times": {"this_property": ["Our DFT code, r²SCAN single point with density of states (6 atoms, 507 k-points, 3,456-point k-mesh for the density of states): 43 s on 4 vCPUs (AMD EPYC)."]}}